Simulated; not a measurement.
{"material": "amorphous SiO₂/largely crystalline HfO₂ with an oxide layer of 50% Al and 50% Hg", "family": "dipole layers between amorphous silica and largely crystalline hafnia", "design": {"dopant": "Hg", "codopant": "Al", "share": 50}, "added_cations_1e14_per_cm2": {"Al": 3.63, "Hg": 3.63}, "method": "Learned potentials made this structure. NEP89 quenched the two films, and PET-MAD relaxed them, and then, with every mass set to 25 u, melted the middle of the stack at 5000 K, held it at 3200 K for 4.5 ps, cooled it to 1400 K in 9 ps and then to 100 K, and relaxed it. r²SCAN at 500 eV (PAW, Γ point, dipole correction) then relaxed it for up to 12 steps, towards 0.12 eV/Å. Atoms tagged 0 stayed where the potentials put them, and those tagged 2 moved as one body. The undoped stacks' and crystalline oxides' values were calculated beforehand in the DFT code, with the same PAW files. A threshold shift is the vacuum step of a blank, which is the same stack with a layer of HfO₂, less this stack's.", "check_against_measurements": "This method missed its check: for six elements, differences between mean shifts were 0.32 V off, where 0.25 was allowed and predicting no change gives 0.44. That supports a large change's direction, and not its size. The other quantities are unchecked. Measured with Al alone, in other stacks: +40 mV for each 10¹⁴/cm² (Suarez-Segovia et al., IEEE Electron Device Letters), and +0.12 V for 0.56 nm of its oxide (Zheng et al., IEEE Transactions on Electron Devices, 2022). No measured shift was compared for Hg.", "limits": "There is no silicon channel, gate metal or fixed charge, and the layer was put at the interface by hand. The potentials have no explicit long-range electrostatics. PET-MAD's energies favour large dipoles more than r²SCAN's do, so it probably exaggerates differences between layers. The slab's free faces can set its gap. The melt's height is fixed by an assumed volume for each oxide, which the added thickness mostly repeats.", "note": "This is one small glass. Its step scatters from glass to glass by 0.6 to 1.2 V, depending on the layer, so only the mean of many is a prediction. A state's shares are as the DFT code divides it among the atoms, and another division would give other shares.", "zero_of_the_shifts": "The blank only adds HfO₂ to HfO₂, which should shift nothing, yet its vacuum step lies 0.26 ± 0.05 V from that of the stack with no layer, for an unknown cause. So the zero of these shifts is unsure by about that much, and those from the blank were mostly more negative than the measured ones.", "threshold_shift_of_all_cells_V": {"mean": -0.323, "standard_error": 0.075, "cells": 103, "mean_from_the_stack_with_no_layer": -0.052}, "left_out_of_the_mean_because": "the gap was under 0.2 eV", "r2SCAN": {"vacuum_step_hafnia_less_silica_eV": -0.361, "slab_gap_eV": 0.053, "highest_filled_state_shares": {"O": 0.77, "Si": 0.01, "Hf": 0.03, "Hg": 0.19, "Al": 0.0}, "lowest_empty_state_shares": {"O": 0.72, "Si": 0.01, "Hf": 0.02, "Hg": 0.24, "Al": 0.0}, "threshold_shift_V": -1.48, "largest_force_left_eV_per_angstrom": 0.068, "dopants": {"Al": {"effective_coordination_number": 3.86, "oxygen_bond_angstrom": 1.764, "share_of_its_oxygens_on_Si": 0.29, "share_of_its_oxygens_on_Hf": 0.71}, "Hg": {"effective_coordination_number": 2.85, "oxygen_bond_angstrom": 2.217, "share_of_its_oxygens_on_Si": 0.8, "share_of_its_oxygens_on_Hf": 0.5}}, "Si_O_Si_bridges": 41, "oxygens_on_one_Si": 14, "O_O_bonds": 0}, "structure_from_the_learned_potentials": {"cell_angstrom": [10.5, 10.5, 29.0], "elements": "O Si O Si O O Si Si O Si O Si O O O O Si O O O O Si Si O O O Si O O O O O Si O O O O Si O O O O Si O O Si Si Si O O O Si O O Si O O O O O O Si Si O O O O O Si Si Si Si O Hf O O Hf O O O Hf Hf O O O Hf O Hf O Hf O O Hf O O O O Hf O O O O O Hf Hf O O Hf Hf O O Hf Hf O Hf O O Hf O O O O O O O O Hf O Hf O Hf O O O O O O Hf O O O Hf Hf Hf O O O O Hg Al O O Al Hg O Hg O Hg Al O O Al", "tags": "001110000111110001010111100110010101011101101011111100110110000000000011112222222112121111212222121111112121222222222121111222211122121211112111111111111111111111", "positions_angstrom": [[10.264, 2.8, 5.547], [2.263, 7.018, 7.092], [0.972, 10.305, 11.377], [8.536, 2.86, 14.58], [0.346, 6.42, 15.469], [3.798, 2.827, 8.337], [10.419, 5.594, 7.587], [8.931, 3.667, 6.056], [3.517, 6.931, 6.089], [1.721, 7.128, 15.994], [4.307, 1.146, 10.189], [3.77, 2.67, 9.947], [0.134, 3.686, 11.926], [5.28, 9.228, 10.866], [2.628, 7.058, 8.672], [5.298, 7.05, 7.913], [6.586, 6.3, 8.505], [9.559, 4.08, 14.96], [7.691, 7.498, 8.57], [8.955, 6.654, 10.668], [1.378, 5.684, 6.909], [1.728, 10.329, 15.714], [4.435, 8.638, 12.109], [6.468, 5.876, 10.054], [9.226, 2.492, 10.096], [4.754, 1.205, 6.395], [3.985, 2.627, 6.732], [6.917, 0.759, 10.581], [1.421, 0.004, 14.095], [5.816, 10.239, 8.366], [1.142, 0.468, 6.178], [3.555, 7.344, 11.616], [9.658, 3.0, 8.618], [3.362, 9.782, 12.547], [2.437, 2.69, 6.184], [3.238, 0.298, 16.206], [10.167, 6.987, 8.364], [7.635, 5.893, 11.227], [2.267, 2.997, 10.552], [5.25, 8.093, 13.467], [7.506, 3.908, 5.27], [1.208, 7.968, 10.381], [5.608, 0.095, 9.971], [3.308, 9.922, 7.488], [0.602, 0.691, 16.463], [5.055, 7.336, 6.325], [0.576, 9.415, 10.044], [9.082, 7.608, 9.378], [7.163, 6.613, 12.532], [8.654, 2.43, 12.93], [9.484, 9.108, 9.832], [1.696, 3.984, 11.737], [1.452, 8.335, 6.584], [1.031, 9.946, 8.584], [1.91, 7.198, 11.601], [4.62, 3.946, 10.491], [5.306, 8.948, 6.102], [1.698, 5.61, 11.425], [8.034, 4.357, 11.437], [5.923, 6.235, 5.46], [10.247, 4.506, 8.77], [1.723, 9.815, 7.162], [6.281, 4.722, 6.031], [6.855, 5.044, 7.52], [4.933, 3.802, 6.103], [8.547, 2.899, 7.439], [9.44, 5.187, 6.366], [0.447, 2.175, 8.032], [0.943, 2.064, 6.463], [4.836, 10.209, 7.06], [1.733, 9.719, 12.73], [9.145, 3.204, 11.58], [0.482, 8.149, 19.646], [3.749, 2.227, 17.475], [0.486, 6.39, 23.667], [0.48, 8.832, 23.728], [9.235, 2.444, 23.306], [2.231, 6.439, 21.708], [3.981, 6.389, 23.665], [2.232, 1.192, 21.724], [2.231, 7.685, 23.297], [5.761, 4.045, 19.223], [7.516, 4.846, 20.079], [9.232, 9.164, 21.915], [8.934, 10.352, 18.057], [5.734, 2.444, 23.306], [4.363, 5.156, 20.09], [5.537, 7.194, 19.563], [6.569, 9.946, 15.828], [4.968, 9.565, 16.816], [5.729, 6.443, 21.707], [7.337, 6.547, 15.277], [0.484, 5.027, 22.19], [2.232, 3.91, 21.909], [7.483, 8.832, 23.73], [0.483, 3.589, 23.724], [4.67, 7.775, 16.161], [9.232, 7.688, 23.298], [8.934, 8.214, 16.804], [2.671, 6.684, 14.767], [2.043, 3.12, 16.59], [4.487, 2.474, 19.398], [5.907, 5.888, 18.088], [8.985, 1.175, 19.528], [3.982, 10.278, 22.206], [0.432, 0.314, 20.118], [9.235, 6.44, 21.711], [9.253, 4.648, 19.101], [7.484, 10.28, 22.208], [5.734, 3.914, 21.911], [7.484, 1.147, 23.683], [2.233, 2.442, 23.306], [0.482, 10.279, 22.207], [9.236, 3.91, 21.907], [7.486, 5.026, 22.188], [0.486, 1.145, 23.683], [3.981, 8.83, 23.726], [9.133, 8.364, 18.863], [3.984, 1.144, 23.682], [3.801, 0.03, 20.126], [9.665, 6.38, 18.243], [2.111, 1.675, 18.58], [5.584, 9.162, 18.648], [5.734, 9.168, 21.919], [7.486, 3.589, 23.721], [5.733, 1.196, 21.724], [5.732, 7.686, 23.297], [7.085, 3.488, 14.961], [8.482, 10.023, 15.818], [8.333, 8.912, 14.169], [3.982, 5.026, 22.189], [2.232, 9.165, 21.915], [5.075, 3.695, 17.212], [9.233, 1.191, 21.725], [7.535, 7.696, 19.696], [7.481, 6.392, 23.661], [1.376, 8.116, 12.849], [1.845, 6.787, 19.482], [7.214, 2.291, 19.324], [5.018, 5.358, 14.679], [3.982, 3.587, 23.722], [6.321, 4.913, 16.169], [5.71, 0.694, 19.53], [9.085, 6.256, 16.281], [1.566, 8.757, 16.057], [2.014, 6.587, 17.484], [2.5, 3.742, 13.106], [7.512, 10.399, 20.18], [6.187, 1.818, 12.25], [7.156, 7.681, 13.882], [0.542, 5.094, 20.038], [5.296, 0.978, 17.568], [0.828, 2.139, 17.446], [4.808, 3.611, 13.373], [8.749, 1.435, 15.286], [3.698, 5.55, 9.521], [3.596, 7.667, 19.641], [1.221, 4.137, 14.79], [2.162, 0.722, 19.998], [9.985, 2.752, 18.471], [8.155, 4.682, 17.249], [4.356, 6.955, 14.7]]}, "structure_after_r2SCAN": {"cell_angstrom": [10.5, 10.5, 29.0], "elements": "O Si O Si O O Si Si O Si O Si O O O O Si O O O O Si Si O O O Si O O O O O Si O O O O Si O O O O Si O O Si Si Si O O O Si O O Si O O O O O O Si Si O O O O O Si Si Si Si O Hf O O Hf O O O Hf Hf O O O Hf O Hf O Hf O O Hf O O O O Hf O O O O O Hf Hf O O Hf Hf O O Hf Hf O Hf O O Hf O O O O O O O O Hf O Hf O Hf O O O O O O Hf O O O Hf Hf Hf O O O O Hg Al O O Al Hg O Hg O Hg Al O O Al", "tags": "001110000111110001010111100110010101011101101011111100110110000000000011112222222112121111212222121111112121222222222121111222211122121211112111111111111111111111", "positions_angstrom": [[10.264, 2.8, 5.547], [2.263, 7.018, 7.092], [0.814, 10.322, 11.296], [8.146, 2.894, 14.48], [0.014, 6.331, 15.177], [3.798, 2.827, 8.337], [10.419, 5.594, 7.587], [8.931, 3.667, 6.056], [3.517, 6.931, 6.089], [1.394, 6.992, 15.757], [4.242, 1.146, 10.199], [3.693, 2.656, 9.933], [0.053, 3.512, 11.986], [4.995, 9.172, 10.748], [2.628, 7.058, 8.672], [5.298, 7.05, 7.913], [6.586, 6.3, 8.505], [9.125, 4.146, 14.829], [7.691, 7.498, 8.57], [8.924, 6.668, 10.676], [1.378, 5.684, 6.909], [1.28, 10.189, 15.572], [4.181, 8.618, 12.017], [6.44, 5.838, 10.035], [9.14, 2.491, 10.071], [4.754, 1.205, 6.395], [3.985, 2.627, 6.732], [6.791, 0.59, 10.697], [1.04, -0.045, 13.971], [5.816, 10.239, 8.366], [1.142, 0.468, 6.178], [3.322, 7.282, 11.618], [9.658, 3.0, 8.618], [3.113, 9.734, 12.526], [2.437, 2.69, 6.184], [2.752, 0.246, 16.03], [10.167, 6.987, 8.364], [7.594, 5.912, 11.218], [2.167, 2.984, 10.469], [5.022, 8.094, 13.343], [7.506, 3.908, 5.27], [1.086, 7.946, 10.317], [5.478, 0.048, 9.959], [3.308, 9.922, 7.488], [0.034, 0.416, 16.298], [5.055, 7.336, 6.325], [0.48, 9.41, 9.985], [9.071, 7.598, 9.369], [7.026, 6.636, 12.476], [8.433, 2.372, 12.87], [9.399, 9.128, 9.76], [1.585, 3.914, 11.689], [1.452, 8.335, 6.584], [1.031, 9.946, 8.584], [1.675, 7.136, 11.569], [4.533, 3.907, 10.574], [5.306, 8.948, 6.102], [1.478, 5.542, 11.397], [8.02, 4.39, 11.468], [5.923, 6.235, 5.46], [10.247, 4.506, 8.77], [1.723, 9.815, 7.162], [6.281, 4.722, 6.031], [6.855, 5.044, 7.52], [4.933, 3.802, 6.103], [8.547, 2.899, 7.439], [9.44, 5.187, 6.366], [0.447, 2.175, 8.032], [0.943, 2.064, 6.463], [4.836, 10.209, 7.06], [1.473, 9.676, 12.648], [9.038, 3.161, 11.567], [0.202, 7.896, 19.242], [3.159, 2.15, 17.231], [-0.15, 6.259, 23.391], [-0.156, 8.701, 23.452], [8.599, 2.313, 23.03], [1.595, 6.308, 21.432], [3.345, 6.258, 23.389], [1.596, 1.06, 21.448], [1.595, 7.554, 23.021], [5.124, 3.956, 19.022], [6.875, 4.814, 19.804], [8.596, 9.033, 21.639], [8.406, 10.225, 17.844], [5.098, 2.313, 23.03], [3.494, 4.972, 19.768], [5.241, 7.244, 19.349], [6.241, 9.883, 15.742], [4.546, 9.531, 16.559], [5.093, 6.312, 21.431], [6.947, 6.587, 15.174], [-0.152, 4.895, 21.914], [1.596, 3.778, 21.633], [6.847, 8.701, 23.454], [-0.153, 3.457, 23.449], [4.309, 7.702, 15.942], [8.596, 7.556, 23.022], [8.799, 8.141, 16.463], [2.354, 6.586, 14.515], [1.401, 2.914, 16.31], [3.849, 2.393, 19.162], [5.327, 5.836, 17.931], [8.346, 1.061, 19.31], [3.346, 10.147, 21.93], [-0.2, 0.103, 19.814], [8.599, 6.308, 21.435], [8.655, 4.508, 18.878], [6.848, 10.149, 21.932], [5.098, 3.783, 21.635], [6.848, 1.015, 23.407], [1.597, 2.31, 23.03], [-0.154, 10.147, 21.931], [8.6, 3.779, 21.631], [6.85, 4.895, 21.912], [-0.15, 1.014, 23.407], [3.345, 8.699, 23.45], [8.88, 8.255, 18.504], [3.348, 1.013, 23.406], [3.171, -0.109, 19.835], [9.171, 6.182, 17.944], [1.51, 1.551, 18.329], [5.013, 9.084, 18.422], [5.098, 9.037, 21.643], [6.85, 3.458, 23.445], [5.097, 1.064, 21.448], [5.096, 7.555, 23.021], [6.605, 3.48, 14.636], [8.184, 10.016, 15.679], [7.964, 9.048, 13.95], [3.346, 4.894, 21.914], [1.596, 9.033, 21.639], [4.527, 3.641, 16.971], [8.597, 1.06, 21.449], [7.194, 7.671, 19.262], [6.845, 6.26, 23.385], [1.087, 8.084, 12.765], [1.48, 6.447, 19.225], [6.593, 2.254, 19.098], [4.711, 5.336, 14.397], [3.346, 3.456, 23.446], [5.793, 4.988, 16.068], [5.081, 0.629, 19.311], [8.724, 6.089, 15.988], [1.277, 8.611, 15.885], [1.683, 6.333, 17.2], [2.435, 3.661, 13.034], [6.857, 10.329, 19.91], [6.187, 1.384, 12.551], [6.854, 7.738, 13.781], [-0.055, 4.916, 19.758], [4.746, 0.936, 17.345], [0.198, 1.953, 17.209], [4.712, 3.546, 13.139], [8.314, 1.521, 15.284], [3.673, 5.558, 9.562], [3.21, 7.423, 19.478], [0.944, 4.216, 14.63], [1.527, 0.557, 19.726], [9.367, 2.606, 18.225], [7.577, 4.579, 16.979], [4.03, 6.916, 14.456]]}, "run_times": ["melt and quench of 2 cells with the learned potential PET-MAD, 64 runs (162 atoms): 2,296 to 6,358 s each on 4 vCPUs (AMD EPYC, Intel Xeon).", "r²SCAN relaxation, 126 runs (162 atoms): 115 to 1,462 s each on 16 vCPUs (AMD EPYC, Intel Xeon).", "HSE06 single point, 4 runs (162 atoms): 617 to 666 s each on 16 vCPUs (AMD EPYC)."]}